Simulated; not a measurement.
{"formula": "ScTi2Pd3", "space_group": "Cmmm", "property": "orbital make-up of the electronic states", "method": {"name": "r²SCAN, with Löwdin's projections of the states", "program": "our DFT code", "known_error": "In our tests on 61 crystals, our DFT code and VASP agreed within 0.05 eV on a centre and 1 point on a share nine times in ten, but another choice of orbitals often changes a share by 10 to 60% of itself, and typically moves a centre by 0.1 eV, or by 0.3 for an early metal's d and 0.7 for a metal's p."}, "notes": ["Our DFT code projects the states on free atoms' orbitals, made orthogonal by Löwdin's method, and our own script averages over energy, so counts and shares are approximate.", "A shell's centre is the mean energy of the middle 80% of its filled states, over all its element's atoms, and its marks are the means around their 10% and 90% points. Its count includes its share of the bonds, so a formally empty shell has one too.", "Energies are from the Fermi level, and states are counted down to −12 eV, or −17 for Sc 3d and Ti 3d. A shell may have gaps between its marks, so its centre is a mean and needn't be a level. Weight in a distant band can pull a mark far out, and the centre too.", "Densities of states are of both spins, and are converged to about 5%, except beside narrow peaks and in dips. Those at the Fermi level are averaged over about 0.1 eV, so beside a steep edge they take in its tail.", "The rest of the states lies in shells that aren't named, such as most elements' outer s, or in no orbital, as between the atoms. Most metals' empty p shells aren't projected on, so their neighbours' counts and shares take in part of that weight.", "The d shell of Sc is wide enough to take in part of the neighbours' states, so its weight in the filled states and at the Fermi level can be too high.", "The remaining notes are on the crystal's structure and ground state.", "r²SCAN can give a metal moments that are too large, or that the real one lacks, and can choose the wrong order."], "values": {"filled_shells": {"Sc 3d": {"electrons_per_atom": 1.7, "centre_eV": -2.25, "lower_mark_eV": -4.7, "upper_mark_eV": -0.2}, "Ti 3d": {"electrons_per_atom": 2.8, "centre_eV": -1.96, "lower_mark_eV": -4.7, "upper_mark_eV": -0.2}, "Pd 4d": {"electrons_per_atom": 9.2, "centre_eV": -3.83, "lower_mark_eV": -4.9, "upper_mark_eV": -2.4}}, "states_at_the_fermi_level_per_eV_per_atom": 0.82, "mean_states_per_eV_per_atom_in_ranges_from_the_fermi_level": {"−1.5 to 0 eV": 0.68, "−0.3 to 0 eV": 0.91, "0 to 0.3 eV": 0.83, "0 to 1.5 eV": 1.26}, "shares_at_the_fermi_level_percent": {"Ti 3d": 49, "Sc 3d": 16, "Pd 4d": 15, "the rest": 20}, "states_at_the_fermi_level_per_eV_per_atom_of_its_element": {"Sc 3d": 0.8, "Ti 3d": 1.21, "Pd 4d": 0.24}}, "structure": {"cell": {"a": 4.38, "b": 13.194, "c": 6.86}, "sites": [["Sc", "4i", 0, 0.3406, 0], ["Ti", "2a", 0, 0, 0], ["Ti", "2d", 0, 0, 0.5], ["Ti", "4j", 0, 0.3257, 0.5], ["Pd", "4l", 0, 0.5, 0.2845], ["Pd", "8n", 0, 0.1592, 0.2609]], "relaxed_in": "r²SCAN", "starting_structure": "a calculated one from the Alexandria database"}, "ground_state": {"method": "r²SCAN", "program": "our DFT code", "energy_above_hull_meV_per_atom": 71, "magnetic_order": "ferrimagnetic"}, "notes_on_the_results": {"notes": ["Within 1.5 eV of the Fermi level the density of states, per eV and atom and averaged over about 0.1 eV, is highest (1.57) at +1.25 eV. Within 1.5 eV of the Fermi level it is lowest (0.37) at the lower end of that range."]}, "run_times": {"this_property": ["Our DFT code, r²SCAN single point with density of states (12 atoms, 405 k-points, 2,560-point k-mesh for the density of states, spin-polarised): 1.9 min on 16 vCPUs (AMD EPYC)."]}}